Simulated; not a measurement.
{"formula": "La3YBi4", "space_group": "Cmmm", "property": "band gap", "method": {"name": "HSE06, without phonons or spin–orbit coupling, but for the values that name the coupling", "program": "dft", "known_error": "In our tests HSE06 closed several narrow gaps, of up to 0.3 eV, and an optical one of 0.75 eV. A zero can also be false where the real crystal has a lower symmetry."}, "values": {"band_gap_eV": 0.0, "band_gap_with_spin_orbit_eV": 0.0}, "structure": {"cell": {"a": 9.253, "b": 13.09, "c": 4.631}, "sites": [["La", "2a", 0, 0, 0], ["La", "4f", 0.25, 0.25, 0.5], ["Y", "2b", 0.5, 0, 0], ["Bi", "4h", 0.2583, 0, 0.5], ["Bi", "4i", 0, 0.2542, 0]], "relaxed_in": "r²SCAN+rVV10", "starting_structure": "a calculated one from the Alexandria database"}, "ground_state": {"method": "r²SCAN+rVV10", "program": "dft", "energy_above_hull_meV_per_atom": 11, "band_gap_eV": 0.0, "band_gap_with_spin_orbit_eV": 0.0, "magnetic_order": "none"}, "notes_on_the_results": {"notes": ["The valence and conduction bands overlap, by at least 0.53 eV.", "When HSE06 is made self-consistent with spin–orbit coupling, any gap is still under 0.05 eV.", "The remaining notes are on the crystal's structure and ground state.", "Spin–orbit coupling takes the ground state's density of states at the Fermi level from 0.09 to 0.14 per eV per atom."]}, "run_times": {"this_property": ["HSE06 single point with band energies (8 atoms, 54 k-points, bands at 2 k-points): 22 s on 16 vCPUs (AMD EPYC).", "HSE06+SOC single point (8 atoms, 54 k-points): 2.8 min on 16 vCPUs (AMD EPYC).", "Together these used 51 vCPU-minutes."]}}